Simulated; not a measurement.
{"formula": "Ni5S4", "space_group": "I-42m", "property": "magnetic ground state among collinear orders", "method": {"name": "r²SCAN", "program": "dft", "known_error": "On metals of V to Ni other than oxides and halides in our tests, it told rightly whether a magnet has a net moment or is an antiferromagnet in 82 of 96, made strong magnets' net moments 14% too large on average, and gave moments to 13 of 22 that have no magnetic order. Its competing phases and elements may have used any of our builds. Put on one zero, their energies agreed within 0.13 meV per atom in nine of ten, but about one magnetic run in fifty ended in another state."}, "notes": ["The moments are spins alone, and a site's is that within a sphere whose radius is about 0.4 of its atom's shortest bond.", "A label such as Ni1 counts that element's sites, in the structure's order.", "The polarisation is averaged over about 0.1 eV.", "Moments that are too large can reverse the polarisation's sign, as they do in iron.", "In our tests r²SCAN made most magnetic metals' net moments too large, a few by over half. A weak moment can be several times too large, and even a large one may not be real."], "caution": "Some of these results are doubtful; see the notes after them.", "structure": {"cell": {"a": 4.998, "c": 10.398}, "sites": [["Ni", "2a", 0, 0, 0], ["Ni", "4c", 0, 0.5, 0], ["Ni", "4e", 0, 0, 0.2347], ["S", "8i", 0.2349, 0.2349, 0.3724]], "relaxed_in": "r²SCAN", "starting_structure": "a calculated one from the Alexandria database"}, "values": {"magnetic_order": "ferromagnetic", "kind_of_order_is_decided_in_this_method": false, "net_moment_μB_per_formula_unit": 1.17, "magnetisation_T": 0.11, "site_moments_μB": {"Ni1": 0.42, "Ni2": 0.25, "Ni3": 0.08}, "spin_polarisation_at_fermi_level_percent": 4, "list_of_orders": [{"order": "parallel spins", "energy_meV_per_magnetic_atom": 0}, {"order": "spins opposed in all of the Ni2–Ni2 pairs at 5.20 Å", "energy_meV_per_magnetic_atom": 1.0}, {"order": "no moments", "energy_meV_per_magnetic_atom": 4.9}]}, "ground_state": {"method": "r²SCAN", "program": "dft", "energy_above_hull_meV_per_atom": 62}, "notes_on_the_results": {"notes": ["By their coarse meshes of k-points, the list's energies can be several meV off.", "The magnetic order is undecided, since the lowest states are too close to rank with confidence. One of them has opposed spins and no net moment, and the values are for another. DFT often gives a metal weak moments that the real one lacks, so this one's may not be real.", "This is the lowest state found from 11 collinear starts. The list's distances and energies, per magnetic atom, are from rougher runs with fewer k-points, on the structure relaxed from parallel spins. With the two compared states relaxed and with the full k-points, the best other state lies 0.5 meV per magnetic atom higher. The atoms that count as magnetic here are 3/5 of the Ni."]}}